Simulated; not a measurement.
{"formula": "C13H21NO3", "space_group": "P2_1", "property": "electric field gradients and quadrupole couplings", "method": {"name": "r²SCAN+rVV10", "program": "dft", "known_error": "In our tests on 74 crystals, 83 quadrupole couplings of various elements lay typically 10% from the measured ones, and within 25% four times in five, though small ones can be far off."}, "notes": ["The gradients are for atoms at rest. Vzz is the tensor's principal value of largest size. A coupling is the size of eQVzz/h, for the isotope's tabulated quadrupole moment Q (Stone, IAEA, INDC(NDS)-0833, 2021). A site's number counts its element's sites in the structure's order.", "Our tests had no ²H, and no ¹⁴N in a molecule. Where water or a CH₃, NH₃ or NH₄ group turns, a measured coupling is an average, and can be far smaller.", "The remaining notes are on the crystal's structure and ground state.", "In a crystal of molecules, the gap in r²SCAN+rVV10 was typically 35 to 45% narrower than by G₀W₀ in our tests."], "caution": "Some of these results are doubtful; see the notes after them.", "structure": {"cell": {"a": 6.32, "b": 9.071, "c": 10.902, "beta": 95.68}, "sites": [["C", "2a", 0.0545, 0.0043, 0.298], ["C", "2a", 0.0785, 0.1471, 0.3704], ["C", "2a", 0.0884, 0.8405, 0.9362], ["C", "2a", 0.1414, 0.4118, 0.6813], ["C", "2a", 0.1463, 0.7462, 0.2784], ["C", "2a", 0.2351, 0.6315, 0.3744], ["C", "2a", 0.2302, 0.1781, 0.7891], ["C", "2a", 0.2369, 0.8948, 0.326], ["C", "2a", 0.2614, 0.9455, 0.9024], ["C", "2a", 0.3038, 0.8701, 0.4645], ["C", "2a", 0.3794, 0.7105, 0.472], ["C", "2a", 0.3969, 0.8743, 0.8107], ["C", "2a", 0.3963, 0, 0.0166], ["H", "2a", -0.0163, 0.812, 0.854], ["H", "2a", -0.0077, 0.8918, 1.0025], ["H", "2a", 0.0558, 0.7205, 0.6531], ["H", "2a", 0.0443, 0.03, 0.1993], ["H", "2a", 0.0901, 0.1271, 0.4697], ["H", "2a", 0.1709, 0.4102, 0.5838], ["H", "2a", 0.1596, 0.7402, 0.9772], ["H", "2a", 0.1903, 0.7146, 0.188], ["H", "2a", 0.1663, 0.884, 0.5172], ["H", "2a", 0.2206, 0.2071, 0.3498], ["H", "2a", 0.2856, 0.4497, 0.7354], ["H", "2a", 0.301, 0.8542, 0.7236], ["H", "2a", 0.2981, 0.0622, 0.0755], ["H", "2a", 0.3757, 0.9236, 0.2792], ["H", "2a", 0.3805, 0.6575, 0.5619], ["H", "2a", 0.4263, 0.9467, 0.5017], ["H", "2a", 0.4564, 0.7687, 0.8478], ["H", "2a", 0.464, 0.9053, 0.0687], ["H", "2a", 0.4596, 0.2028, 0.557], ["H", "2a", 0.4682, 0.443, 0.2068], ["H", "2a", 0.4757, 0.5707, 0.0088], ["O", "2a", 0.1353, 0.0674, 0.8438], ["O", "2a", 0.1917, 0.5017, 0.3729], ["O", "2a", 0.4222, 0.2012, 0.7968], ["N", "2a", 0.085, 0.2648, 0.7236]], "relaxed_in": "r²SCAN+rVV10", "starting_structure": "a measured one from the Crystallography Open Database"}, "values": {"sites": {"C1": {"Vzz_1e21_V_per_m2": 0.49, "asymmetry": 0.71}, "C2": {"Vzz_1e21_V_per_m2": 0.56, "asymmetry": 0.12}, "C3": {"Vzz_1e21_V_per_m2": 0.62, "asymmetry": 0.44}, "C4": {"Vzz_1e21_V_per_m2": 3.21, "asymmetry": 0.15}, "C5": {"Vzz_1e21_V_per_m2": 3.02, "asymmetry": 0.36}, "C6": {"Vzz_1e21_V_per_m2": 5.48, "asymmetry": 0.04}, "C7": {"Vzz_1e21_V_per_m2": -2.14, "asymmetry": 0.92}, "C8": {"Vzz_1e21_V_per_m2": -0.82, "asymmetry": 0.72}, "C9": {"Vzz_1e21_V_per_m2": 4.82, "asymmetry": 0.0}, "C10": {"Vzz_1e21_V_per_m2": 0.78, "asymmetry": 0.91}, "C11": {"Vzz_1e21_V_per_m2": 0.4, "asymmetry": 0.85}, "C12": {"Vzz_1e21_V_per_m2": 0.82, "asymmetry": 0.75}, "C13": {"Vzz_1e21_V_per_m2": 0.76, "asymmetry": 0.54}, "H1": {"Vzz_1e21_V_per_m2": 2.79, "asymmetry": 0.03, "isotope": "2H", "quadrupole_coupling_size_MHz": 0.193, "highest_NQR_line_MHz": 0.146}, "H2": {"Vzz_1e21_V_per_m2": 2.8, "asymmetry": 0.03, "isotope": "2H", "quadrupole_coupling_size_MHz": 0.194, "highest_NQR_line_MHz": 0.147}, "H3": {"Vzz_1e21_V_per_m2": 2.87, "asymmetry": 0.02, "isotope": "2H", "quadrupole_coupling_size_MHz": 0.199, "highest_NQR_line_MHz": 0.15}, "H4": {"Vzz_1e21_V_per_m2": 2.68, "asymmetry": 0.01, "isotope": "2H", "quadrupole_coupling_size_MHz": 0.185, "highest_NQR_line_MHz": 0.139}, "H5": {"Vzz_1e21_V_per_m2": 2.78, "asymmetry": 0.02, "isotope": "2H", "quadrupole_coupling_size_MHz": 0.192, "highest_NQR_line_MHz": 0.145}, "H6": {"Vzz_1e21_V_per_m2": 2.56, "asymmetry": 0.05, "isotope": "2H", "quadrupole_coupling_size_MHz": 0.177, "highest_NQR_line_MHz": 0.135}, "H7": {"Vzz_1e21_V_per_m2": 2.82, "asymmetry": 0.02, "isotope": "2H", "quadrupole_coupling_size_MHz": 0.195, "highest_NQR_line_MHz": 0.147}, "H8": {"Vzz_1e21_V_per_m2": 2.74, "asymmetry": 0.04, "isotope": "2H", "quadrupole_coupling_size_MHz": 0.189, "highest_NQR_line_MHz": 0.144}, "H9": {"Vzz_1e21_V_per_m2": 2.68, "asymmetry": 0.02, "isotope": "2H", "quadrupole_coupling_size_MHz": 0.185, "highest_NQR_line_MHz": 0.14}, "H10": {"Vzz_1e21_V_per_m2": 2.8, "asymmetry": 0.02, "isotope": "2H", "quadrupole_coupling_size_MHz": 0.193, "highest_NQR_line_MHz": 0.146}, "H11": {"Vzz_1e21_V_per_m2": 2.76, "asymmetry": 0.05, "isotope": "2H", "quadrupole_coupling_size_MHz": 0.191, "highest_NQR_line_MHz": 0.145}, "H12": {"Vzz_1e21_V_per_m2": 2.85, "asymmetry": 0.02, "isotope": "2H", "quadrupole_coupling_size_MHz": 0.197, "highest_NQR_line_MHz": 0.149}, "H13": {"Vzz_1e21_V_per_m2": 2.81, "asymmetry": 0.03, "isotope": "2H", "quadrupole_coupling_size_MHz": 0.194, "highest_NQR_line_MHz": 0.147}, "H14": {"Vzz_1e21_V_per_m2": 2.79, "asymmetry": 0.03, "isotope": "2H", "quadrupole_coupling_size_MHz": 0.193, "highest_NQR_line_MHz": 0.146}, "H15": {"Vzz_1e21_V_per_m2": 2.81, "asymmetry": 0.02, "isotope": "2H", "quadrupole_coupling_size_MHz": 0.194, "highest_NQR_line_MHz": 0.147}, "H16": {"Vzz_1e21_V_per_m2": 2.81, "asymmetry": 0.0, "isotope": "2H", "quadrupole_coupling_size_MHz": 0.194, "highest_NQR_line_MHz": 0.146}, "H17": {"Vzz_1e21_V_per_m2": 2.81, "asymmetry": 0.03, "isotope": "2H", "quadrupole_coupling_size_MHz": 0.194, "highest_NQR_line_MHz": 0.147}, "H18": {"Vzz_1e21_V_per_m2": 2.68, "asymmetry": 0.03, "isotope": "2H", "quadrupole_coupling_size_MHz": 0.185, "highest_NQR_line_MHz": 0.141}, "H19": {"Vzz_1e21_V_per_m2": 2.71, "asymmetry": 0.02, "isotope": "2H", "quadrupole_coupling_size_MHz": 0.188, "highest_NQR_line_MHz": 0.142}, "H20": {"Vzz_1e21_V_per_m2": 2.8, "asymmetry": 0.02, "isotope": "2H", "quadrupole_coupling_size_MHz": 0.193, "highest_NQR_line_MHz": 0.146}, "H21": {"Vzz_1e21_V_per_m2": 2.82, "asymmetry": 0.03, "isotope": "2H", "quadrupole_coupling_size_MHz": 0.195, "highest_NQR_line_MHz": 0.148}, "O1": {"Vzz_1e21_V_per_m2": 16.7, "asymmetry": 0.5, "isotope": "17O", "quadrupole_coupling_size_MHz": 10.3, "highest_NQR_line_MHz": 2.96}, "O2": {"Vzz_1e21_V_per_m2": -17.8, "asymmetry": 0.38, "isotope": "17O", "quadrupole_coupling_size_MHz": 11.0, "highest_NQR_line_MHz": 3.22}, "O3": {"Vzz_1e21_V_per_m2": -13.1, "asymmetry": 0.56, "isotope": "17O", "quadrupole_coupling_size_MHz": 8.13, "highest_NQR_line_MHz": 2.31}, "N": {"Vzz_1e21_V_per_m2": -10.3, "asymmetry": 0.08, "Vzz_axis": "at 86° to its shortest bond (to C)", "isotope": "14N", "quadrupole_coupling_size_MHz": 5.07, "highest_NQR_line_MHz": 3.91}}}, "ground_state": {"method": "r²SCAN+rVV10", "program": "dft", "energy_above_hull_meV_per_atom": 122, "magnetic_order": "none"}, "notes_on_the_results": {"notes": ["Among the atoms of N, Vzz lies along 2 different directions.", "By Löwdin's projections, N's p orbital along the axis of Vzz holds 1.64 electrons, and the two across it 1.16 each on average. These counts move charge from anions to cations, so they compare only between sites with like neighbours, and to about 0.03 electron. In our tests such counts followed large changes of a gradient, but not always those of about 10%.", "Where the asymmetry is near 1, Vzz's sign and axis say little.", "The remaining notes are on the crystal's structure and ground state.", "Its volume ends 6% smaller than in the measured structure from which it began. The calculation leaves out thermal and zero-point expansion."]}, "run_times": {"this_property": ["r²SCAN+rVV10 single point with electric field gradients (76 atoms, 60 k-points): 27 s on 16 vCPUs (AMD EPYC).", "r²SCAN+rVV10 single point (76 atoms, 60 k-points): 48 s on 16 vCPUs (Intel Xeon).", "Together these used 20 vCPU-minutes."]}}